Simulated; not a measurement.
{"formula": "Sr2OsH6", "space_group": "Fm-3m", "property": "effective masses", "method": {"name": "r²SCAN without spin–orbit coupling or phonons, as the bare bands' conductivity masses, averaged over each edge's carriers at 300 K", "program": "The DFT code and BoltzTraP2 26.3.1"}, "notes": ["The distance to the next band is the least at one k-point, among the states within 0.1 eV of the edge.", "Spin–orbit coupling on its heavy atoms can change the masses markedly.", "Spin–orbit coupling splits a degenerate valence top, and in our tests on nine cubic crystals made the holes' density-of-states mass 1.8 times lighter.", "The remaining notes are on the crystal's structure and ground state.", "The gap in r²SCAN is typically 20 to 30% too narrow, by our tests.", "With spin–orbit coupling a gap in r²SCAN is usually too narrow, so it needn't be nearer the real one than the gap without."], "caution": "Some of these results are doubtful; see the notes after them.", "values": {"electron_mass_mₑ": 0.79, "electron_density_of_states_mass_mₑ": 1.7, "effective_density_of_conduction_states_at_300_K_per_cm3": 5.4e+19, "conduction_bottom_at": "X", "distance_to_the_next_conduction_band_eV": 1.01, "hole_mass_mₑ": 16, "hole_density_of_states_mass_mₑ": 30, "effective_density_of_valence_states_at_300_K_per_cm3": 4.1e+21, "valence_top_at": "Γ", "distance_to_the_next_valence_band_eV": 0.0}, "structure": {"cell": {"a": 7.617}, "sites": [["Sr", "8c", 0.25, 0.25, 0.25], ["Os", "4a", 0, 0, 0], ["H", "24e", 0.2263, 0, 0]], "relaxed_in": "r²SCAN", "starting_structure": "a calculated one from the Materials Project"}, "ground_state": {"method": "r²SCAN", "program": "dft", "energy_above_hull_meV_per_atom": 0, "magnetic_order": "none"}, "notes_on_the_results": {"notes": ["Three bands meet at the valence top."], "on_the_method": {"known_error": "We have no test on bands as narrow as its holes', whose masses depend strongly on the functional, and whose real carriers often hop as small polarons."}}, "run_times": {"this_property": ["r²SCAN single point with band energies, 4 runs (9 atoms, 5×5×5 k-mesh): from 4 s (bands at 1 k-point) to 8 s (bands at 144 k-points) on 4 vCPUs (AMD EPYC), summing to 23 s.", "r²SCAN single point with band energies, 2 runs (9 atoms, 5×5×5 k-mesh, bands at 320 k-points): 6 to 8 s each on 16 vCPUs (AMD EPYC).", "BoltzTraP2, band interpolation and Boltzmann transport (9 atoms, 4 bands, 231 irreducible k-points): 9 s on 4 vCPUs (Intel Xeon).", "Together these used 5.9 vCPU-minutes."]}}